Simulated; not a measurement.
{"film": "amorphous In–Zn oxide (In:Zn = 1:3)", "defect": "one or two trapped holes", "series": "Trapped holes in amorphous In–Zn oxide (In:Zn = 1:3), from site to site", "method": "Plane-wave PAW DFT in our DFT code, at the one k-point (¼, ¼, ¼) and at the film's own fixed lattice. r²SCAN found the structures, with the middle of a smooth cutoff at 330 eV in the searches and then at 540 eV. HSE06, DD-PBE0 and HISS are single points at those structures, at 510 eV. DD-PBE0 has 1/ε∞ = 0.252 of exact exchange, by the film's calculated ε∞, and HISS is a double range-separated hybrid. An even number of electrons was relaxed without spin, and then tested for a lower magnetic state in r²SCAN, but not in the hybrids. \"HSE06, relaxed\" is no single point, but has each structure converged again in HSE06. At each charge DFT relaxed starting structures about the site. Where a first round of those gave a form of the wanted sort, with an even number of electrons, a learned potential proposed more. The lowest form of that sort was taken, which needn't be the lowest in the cell. Where hops were searched, it then settled, step by step, into any lower minimum that it reaches with its charge kept, either over less than 0.2 eV or, if that minimum is no hop away, by a way no higher than its lowest hop. The film wasn't annealed about it. No atom comes or goes, and charge 0 is the perfect film. At +2 two O are bonded, as a peroxide. The first starts lay within about 3.5 Å of the chosen O, and were followed wherever they relaxed to. At +1 one hole is trapped, within 4.2 Å of the chosen O, and may lie on other atoms. A single hole counts as trapped if two atoms have at least 0.45 of its spin in r²SCAN, by Hirshfeld's moments. r²SCAN tends to spread a hole, and to distort the film too little about it. It may find none where a hybrid would, and the hybrids' single points may bind one too weakly. That, or a missed form, would make the correlation energy U too low. So a hole was also relaxed in HSE06 directly, with the metals pushed back from one O near the defect, and the spin set there. It began from r²SCAN's lowest minimum, or from the form with no hole, and r²SCAN's starts may include its result. In \"HSE06, relaxed\", levels and comparisons between sites take the lower of the two forms, unless that hole went over 4.2 Å away. Where it's over 0.1 eV the lower, those comparisons leave out the other methods' values that involve this charge, as a film's means always do. They leave out those values in every method where HSE06's hole didn't stay at the defect, and r²SCAN's lies over 0.2 eV above one that spread or went elsewhere. A formation energy has the Fermi level at the same method's conduction edge and has Kumagai and Oba's correction for a charge's images. A level (q/q′) is the Fermi level at which those charges' lowest forms tie. Unless they say otherwise, levels are counted from the same method's conduction edge in the perfect cell, with its atoms at rest, so a positive one is in the band. The valence edge is that cell's highest filled level, and a level under it means that the holes would rather be in the band. Two charges' forms may lie at different places, and what is calculated from both then includes the energy of that move. The edges are from a 2×2×2 mesh through Γ. Electrons that spread over more than a quarter of the atoms are the band's, and give no value. Atoms' charges and spins, lengths and harmonic wavenumbers are r²SCAN's, the last with all but the defect's own atoms held. A free energy adds the ideal gases, those atoms' modes and an O₂'s spin states, less the chosen O's three modes for each O of the film that those atoms include or replace, and no other change in the film's vibrations or edges. To see whether the glass itself had relaxed, each of r²SCAN's forms was undone and relaxed, which can miss a gain. A form one hop away wasn't, and may include one. It's the end of a hop that was recorded, and others may end lower. In, Ga and Zn count as bonded to O, F or N within 2.65, 2.35 and 2.5 Å, and to Cl within 0.35 more. Two anions are bonded within 2.1 Å, or 2.3 with Cl. A metal's count of O leaves out an added O₂. Its bond to O is broken or made if it passes that length by 0.15 Å on both sides. Coordinates are in Å from the middle of the defect's anions, or from the O that has most of a lone hole, as are a form's distances to the chosen site and to other forms. The film's change leaves out any atom that is added or taken out, with its bonds.", "film's_making": "The film is modelled by 7 cubic, periodic and stoichiometric cells of 153 atoms, with no surface and no hydrogen of their own. A learned potential cooled each from a melt, at 30 K/ps from 1,900 to 700 K, at no pressure. Most compositions were cooled more slowly, but those like this one then tend to crystallise. 3 more of this film's cells were dropped for beginning to crystallise. r²SCAN relaxed the cells to zero pressure, though a cube keeps a shear stress of about 1 GPa, and aged them: it put a vacancy (neutral, and +2) or a proton at each O, or a hydride beside each metal atom, relaxed, undid that and relaxed again, and kept any form that was over 0.04 eV lower with no O–O or metal–metal bond. A wider search can still find lower ones. A sputtered or ALD film isn't made so, and its structure may differ.", "known_errors": "At 30 sites of ten such defects in three compositions, r²SCAN's search was repeated with up to twice the starts and other random shakes. Of their 55 forms, 51 kept their energy within 0.05 eV. The other four differed by 0.3 to 0.5 eV (20 to 35% of r²SCAN's mean gap), two each way, so a search can miss a lower form. In cells four times as large, relaxed again in r²SCAN at the lower cutoff and with no new search, 55 formation energies moved by 0.13 eV, and 39 levels by 0.12 (root mean squares; both about 9% of that gap). Those of charged added O, of two holes and of two trapped electrons moved by up to 0.5. One lone hole spread further there. At the same structures, 16 r²SCAN levels differed in VASP by 0.04 eV, and 47 formation energies by 0.08 (root mean squares; 3 and 6% of that gap). From each method's conduction edge, 27 two-electron levels of added O, and of N, F or Cl in an O's place, lay on average 0.60 eV higher in r²SCAN than in the RPA with G₀W₀'s edge, and 0.42 higher in HSE06 (20 and 14% of G₀W₀'s gap). DD-PBE0's and HISS's differed from the RPA's by 2 and 4% of it (root mean squares).", "lab_check": "No energy or level of this defect in an amorphous film was compared with a measurement, so those and their trends with composition are unchecked. We found no sound measured energy of a peroxide of In, Ga or Zn. In crystals, the enthalpies of making Li₂O₂, SrO₂ and BaO₂ from their metals' oxides and O₂ were compared with measured ones, at 298 K and with r²SCAN's harmonic modes. HSE06's were too high by 0.29 eV for each added O (a root mean square; 49% of their size), which misses our bar of 0.2 eV, DD-PBE0's by 49%, HISS's by 41% and r²SCAN's by 27%. HSE06's changes between metals were off by 17% of the measured changes, within our bar of 50%. In crystalline β-Ga₂O₃ a spin resonance is put down to a hole that traps itself on one O, though that is disputed. r²SCAN's search found none there, which is a miss. HSE06's direct relaxation was added after that, and so doesn't count, but traps one, with its level 0.14 eV (3% of the gap) over the valence edge. HSE06's gap of amorphous InGaZnO₄ is 21% under measured ones, and DD-PBE0's and HISS's are 8 to 9% over.", "cell": {"atoms": "In18 Zn54 O81", "side_Å": 12.27, "film's_density_g/cm³": 6.03}, "site": "cell 2, site 139, an O that was chosen for having the largest share of its cell's highest filled level in r²SCAN", "that_O_in_the_perfect_film": {"its_metals_(and_how_many_O_each_has)": "Zn at 1.93 Å (4 O), Zn at 1.96 Å (5 O), Zn at 1.97 Å (4 O), Zn at 2.01 Å (5 O)", "Bader_charge_e": -1.27, "electron's_potential_energy_over_the_mean_at_O_eV": 0.63, "atoms_within_3.5_Å_of_it_xyz": "O 0.00 0.00 0.00; Zn 0.54 -1.63 -0.88; Zn 0.62 1.50 -1.09; Zn -1.86 -0.29 0.55; Zn 0.43 0.59 1.88; O 0.15 -1.38 2.39; O -1.66 1.05 1.96; O 0.84 2.44 1.09; O -1.03 1.32 -2.35; O 2.39 -1.75 0.01; O 2.35 0.73 -1.73; O 0.30 -1.33 -2.85; Zn -1.07 2.76 1.14; O -2.97 -0.70 -1.02; O -0.49 -3.25 -0.33; Zn 1.91 -2.04 1.91"}, "cell's_gap_eV": {"r²SCAN": 0.87, "HSE06": 1.97, "DD-PBE0": 2.68, "HISS": 2.86, "HSE06, relaxed": 2.02}, "calculated_static_permittivity_in_the_correction": 13.3, "charges": [{"charge": "+2", "starting_structures": "45, of which 2 shared their charge with a band, or had no bond to hold it", "it_is": "a peroxide ion", "bonds": ["O–O at 1.498 Å"], "its_anions": [{"atom": "O", "its_metals_(and_how_many_O_each_has)": "Zn at 2.05 Å (4 O), Zn at 2.19 Å (4 O), Zn at 2.30 Å (4 O)", "Bader_charge_e": -0.7}, {"atom": "O", "its_metals_(and_how_many_O_each_has)": "In at 2.21 Å (5 O), Zn at 2.32 Å (5 O), In at 2.34 Å (5 O)", "Bader_charge_e": -0.72}], "from_the_chosen_site_Å": 1.8, "film's_change": {"furthest_move": "O by 1.06 Å", "move_over_0.5_Å": "1 O and 1 Zn", "bonds_broken": "1 Zn–O"}, "atoms_within_3.5_Å_xyz": "O 0.27 -0.27 0.65; O -0.27 0.27 -0.65; Zn 1.84 1.05 0.63; Zn -1.32 -0.97 1.98; In -2.21 -0.48 -1.37; Zn 1.30 -2.32 0.45; Zn 0.70 -0.56 -2.58; O -2.31 -1.50 0.41; In -0.63 2.57 -0.93; O 1.15 -2.10 -1.47; O 1.45 2.61 -0.60; O -1.23 2.76 1.04; O 3.21 0.01 -0.24; Zn -0.32 2.00 2.58; O 1.61 1.56 2.56; O -0.87 0.27 3.37", "its_own_atoms'_wavenumbers_cm⁻¹": [819, 448, 388, 344, 242, 204], "formation_energy_eV": {"r²SCAN": 2.47, "HSE06": 2.84, "DD-PBE0": 3.47, "HISS": 3.78, "HSE06, relaxed": 2.85}, "of_which_the_images'_correction_in_r²SCAN_eV": 0.46}, {"charge": "+1", "starting_structures": "12, of which 12 spread the hole over many atoms", "no_form_in_r²SCAN": "r²SCAN found none here.", "the_hole_as_it_relaxed_in_HSE06_directly,_with_that_method's_lengths_and_spins": {"atoms_with_at_least_0.1_of_the_hole's_spin": [{"atom": "O", "its_metals_(and_how_many_O_each_has)": "Zn at 1.98 Å (4 O), Zn at 2.02 Å (4 O), Zn at 2.09 Å (5 O), Zn at 2.30 Å (5 O)", "spin": 0.7}, {"atom": "O", "its_metals_(and_how_many_O_each_has)": "Zn at 2.11 Å (5 O), Zn at 2.14 Å (5 O), In at 2.14 Å (5 O), In at 2.14 Å (5 O)", "spin": 0.12, "from_the_first_Å": 2.62}], "from_the_chosen_site_Å": 0.19, "from_the_other_charges'_forms_Å": {"+2": 1.7}, "film's_change": {"furthest_move": "O by 0.20 Å"}, "formation_energy_eV": {"HSE06, relaxed": 1.68}}}], "levels_from_the_conduction_edge_eV": {"(+2/0)": {"r²SCAN": -1.23, "HSE06": -1.42, "DD-PBE0": -1.73, "HISS": -1.89, "HSE06, relaxed": -1.43}, "(+2/+1)": {"HSE06, relaxed": -1.17}, "(+1/0)": {"HSE06, relaxed": -1.68}}, "those_levels_over_the_valence_edge_eV": {"(+2/0)": {"r²SCAN": -0.36, "HSE06": 0.55, "DD-PBE0": 0.95, "HISS": 0.97, "HSE06, relaxed": 0.59}, "(+2/+1)": {"HSE06, relaxed": 0.85}, "(+1/0)": {"HSE06, relaxed": 0.34}}, "correlation_energy_U,_the_second_electron's_level_less_the_first's_eV": {"HSE06, relaxed": -0.51}, "notes": ["In r²SCAN the level (+2/0) is under the valence edge, so that charge's holes would rather be in the band."], "note_on_the_runs": "A run of rough relaxations has up to four, with the time of all and the steps of the longest.", "run_times": ["rough r²SCAN relaxations of a search, in our DFT code, 25 runs (153 atoms): 105 to 646 s each on 4 vCPUs (AMD EPYC, Intel Xeon).", "relaxations with a learned potential, and not DFT (153 atoms): 6 s on one shared H100.", "r²SCAN relaxation and single point, in our DFT code, 2 runs (153 atoms): 182 to 273 s each on 8 vCPUs (AMD EPYC, Intel Xeon).", "single points in HSE06, DD-PBE0, HISS, with the search for lower states, in our DFT code (153 atoms): 50 s on one H100.", "HSE06 relaxation and single point, in our DFT code, 2 runs (153 atoms): 32 to 52 s each on one H100.", "r²SCAN force constants by finite differences, in our DFT code, 2 runs (153 atoms): 310 to 318 s each on 8 vCPUs (AMD EPYC, Intel Xeon).", "r²SCAN relaxation and single point, in our DFT code (153 atoms): 11 s on one H200.", "rough r²SCAN relaxations of a search, in our DFT code (153 atoms): 42 s on 8 vCPUs (AMD EPYC).", "single points in HSE06, DD-PBE0, HISS, with the search for lower states, in our DFT code (153 atoms): 33 s on one H200.", "HSE06 relaxation and single point, in our DFT code (153 atoms): 19 s on one H200.", "single points in r²SCAN, HSE06, DD-PBE0, HISS, with the search for lower states, in our DFT code (153 atoms): 89 s on one H200.", "single points in HSE06, with the search for lower states, in our DFT code (153 atoms): 28 s on one H200."]}